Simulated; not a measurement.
{"formula": "LaMg3As3", "space_group": "P6_3/mmc", "property": "quasiparticle band gap", "method": {"name": "G₀W₀ from r²SCAN, without phonons or spin–orbit coupling, but for the values that name the coupling", "program": "dft", "known_error": "In our tests on 44 semiconductors without heavy atoms, none an oxide, G₀W₀ from r²SCAN missed the measured band gap by 0.15 eV on average, and was more often too wide."}, "notes": ["The quasiparticles' weights and the gaps between the same states are interpolated between the mesh's points, where other states can leak into them, and so are only rough.", "For the gap with spin–orbit coupling, each band edge is moved as the coupling moves it in r²SCAN.", "The DFT code gives the quasiparticle levels, and our own scripts extrapolate them in plane waves and k-points and interpolate them onto a denser mesh of k-points.", "Coordinates of k are in the reciprocal axes of the conventional cell."], "caution": "Some of these results are doubtful; see the notes after them.", "values": {"band_gap_eV": 1.46, "gap_type": "indirect", "valence_top_at": "Γ", "conduction_bottom_at": "near k = (0.44, 0, 0)", "least_direct_gap_eV": 2.12, "least_direct_gap_at": "near k = (0.4, 0, 0)", "numerical_error_eV": 0.08, "quasiparticle_weight_at_valence_top": 0.76, "quasiparticle_weight_at_conduction_bottom": 0.78, "gap_between_the_same_states_in_r²SCAN_eV": 1.19, "gap_between_the_same_states_with_bare_exchange_eV": 5.5, "band_gap_with_spin_orbit_eV": 1.37, "least_direct_gap_with_spin_orbit_eV": 2.09}, "structure": {"cell": {"a": 4.36, "c": 21.48}, "sites": [["La", "2a", 0, 0, 0], ["Mg", "2c", "1/3", "2/3", 0.25], ["Mg", "4f", "1/3", "2/3", 0.6314], ["As", "2d", "1/3", "2/3", 0.75], ["As", "4f", "1/3", "2/3", 0.083]], "relaxed_in": "r²SCAN+rVV10", "starting_structure": "a calculated one, made by putting other elements into a structure from the Materials Project or the Crystallography Open Database and relaxing it with the learned potential PET-OMat"}, "ground_state": {"method": "r²SCAN+rVV10", "program": "dft", "energy_above_hull_meV_per_atom": 19, "band_gap_eV": 1.06, "magnetic_order": "none"}, "notes_on_the_results": {"notes": ["G₀W₀ starts from r²SCAN without rVV10, whose gap on this structure is 1.09 eV.", "In r²SCAN, G₀W₀'s two edge states come out about 0.1 eV farther apart than r²SCAN's own band edges, either because they are other states or because their levels are interpolated.", "On 96 k-points, with the screening and the empty bands cut off at 100 eV, G₀W₀'s gap is an unconverged 1.28 eV. Extrapolating the mesh, from 50 and 96 points, changes that by +0.03 eV. Extrapolating the basis, by runs with harder PAW files and cutoffs of up to 260 eV on a coarser mesh, and by a remainder that is fitted to higher cutoffs in small cells, changes it by +0.14 eV. An edge lies between the mesh's points, where the correction is interpolated. The numerical error is about ±0.08 eV, mostly from the basis."]}, "run_times": {"this_property": ["G₀W₀@r²SCAN quasiparticle energies with their ground state, 3 runs (14 atoms): from 53 s (25 k-points, 889 bands, 100 eV screening cutoff) to 3.1 min (4 k-points, 3,453 bands, 260 eV screening cutoff) on 16 vCPUs (Intel Xeon), summing to 6.5 min.", "G₀W₀@r²SCAN quasiparticle energies with their ground state, 3 runs (14 atoms, 4 k-points): from 47 s (889 bands, 100 eV screening cutoff) to 2.9 min (1,788 bands, 165 eV screening cutoff) on 4 vCPUs (Intel Xeon), summing to 4.8 min.", "G₀W₀@r²SCAN quasiparticle energies with their ground state (14 atoms, 96 k-points, 889 bands, 100 eV screening cutoff): 91 s on 60 vCPUs (Intel Xeon).", "r²SCAN+rVV10 single point with band energies (14 atoms, 54 k-points, bands at 14 k-points): 14 s on 4 vCPUs (Intel Xeon).", "r²SCAN single point, 2 runs (14 atoms): 10 s (54 k-points) and 17 s (162 k-points) on 4 vCPUs (AMD EPYC).", "r²SCAN single point with band energies, 2 runs (14 atoms, 54 k-points): 12 s (bands at 8 k-points) and 20 s (bands at 33 k-points) on 4 vCPUs (AMD EPYC).", "r²SCAN+SOC single point with band energies (14 atoms, 54 k-points, with a search for the band edges over many further k-points): 20 s on 16 vCPUs (Intel Xeon).", "Together these used 3.7 vCPU-hours."]}}